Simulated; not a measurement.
{"formula": "Sr2SnS4", "space_group": "Ama2", "property": "point defect", "of": {"defect": "Sn on Sr's site", "site": ["Sr", "4b", 0.25, 0.1912, 0.4607]}, "method": {"name": "r²SCAN+rVV10 supercell at one k-point, searched from several starting structures in PBEsol, corrected for its size, and set against HSE06's band edges", "program": "VASP 6.6.1, with our DFT code for the band edges and the permittivity, and pydefect 0.10.1 for the correction"}, "notes": ["Charges from +2 to 0 were calculated, in a supercell of 56 atoms whose images lie 12.3 Å apart. There, at one mean-value k-point, away from Γ, VASP relaxed 13 defect structures with PBEsol, and then, with r²SCAN+rVV10, the best at each charge that the defect held. A relaxation stops, often at its first step in the second functional, once it is predicted to gain under 4 meV more in the first or 8 meV in the second, and that gain is counted. One that runs out of steps may have up to 50 meV left. The size correction (after Kumagai and Oba) uses a static permittivity of 10.5 to 11.2 by axis. Of two sites it is on the one that is lowest at a charge of +2, by 0.12 eV in PBEsol. Its other charges were started only there, and on another site its levels may differ.", "The remaining notes are on the crystal's structure and ground state.", "The gap in r²SCAN+rVV10 is typically 20 to 30% too narrow, by our tests."], "caution": "Some of these results are doubtful; see the notes after them.", "structure": {"cell": {"a": 9.981, "b": 10.312, "c": 7.269}, "sites": [["Sr", "4a", 0, 0, 0], ["Sr", "4b", 0.25, 0.1912, 0.4607], ["Sn", "4b", 0.25, 0.2773, 0.9725], ["S", "4b", 0.25, 0.0701, 0.8145], ["S", "4b", 0.25, 0.4396, 0.7378], ["S", "8c", 0.0546, 0.2742, 0.1646]], "relaxed_in": "r²SCAN+rVV10", "starting_structure": "a measured one from the Crystallography Open Database"}, "values": {"host_band_gap_eV": 3.61, "stable_charges": [2, 1, 0], "further_charges_may_be_stable": true, "transition_levels": [{"charges": "+2/+1", "above_valence_band_eV": 0.86, "below_conduction_band_eV": 2.75}, {"charges": "+1/0", "above_valence_band_eV": 0.9, "below_conduction_band_eV": 2.71}], "formation_energy_with_fermi_level_at_valence_band_top_eV": {"+2": -1.34, "+1": -0.49, "0": 0.41}, "formation_energy_with_fermi_level_in_mid_gap_eV": 0.41, "growth_for_these_energies": {"favours_the_defect": "most", "chemical_potentials_from_elements_at_0_K_eV": {"Sn": -0.42, "Sr": -4.33}, "in_equilibrium_with": ["the phases into which the crystal would decompose, in its place", "solid SrS from the Materials Project", "solid SrSnS₂ (structure by analogy)"]}, "opposite_growth": {"chemical_potentials_from_elements_at_0_K_eV": {"Sn": -1.14, "Sr": -4.69}, "in_equilibrium_with": ["the phases into which the crystal would decompose, in its place", "solid SrS from the Materials Project", "solid SrSnS₃ from the Materials Project", "solid Sr₂SnS₅ (structure by analogy)"], "adds_to_formation_energy_eV": 0.36}, "unpaired_electrons": {"+2": 0, "+1": 1, "0": 0}, "capture_of_a_carrier": {"charge_before": 1, "captures": "electron", "zero_phonon_line_eV": 2.71, "relaxation_energy_eV": 0.69, "mean_phonon_energy_meV": 26, "huang_rhys_factor": 26.3, "classical_barrier_to_nonradiative_capture_eV": 1.46, "emission_peak_if_radiative_eV": 2.01, "emission_width_at_300_K_eV": 0.46}}, "ground_state": {"method": "r²SCAN+rVV10", "program": "our DFT code", "energy_above_hull_meV_per_atom": 20, "magnetic_order": "none"}, "notes_on_the_results": {"notes": ["Aligned by the mean electrostatic potential, HSE06's valence-band top lies 0.39 eV below r²SCAN+rVV10's, and its conduction-band bottom 0.17 eV above r²SCAN+rVV10's, whose gap is 3.05 eV with the supercell's settings. These values leave out spin–orbit coupling, which narrows the ground state's gap by 0.02 eV. Unless it is said below, a deep level stays put while those edges move, so its depth changes by that edge's shift.", "At a charge of +2, it has 5 S at 2.50 to 2.69 Å, where Sr had 7 S at 2.86 to 3.40 Å (of which 2 S are now 3.82 to 4.13 Å away), and lies 0.7 Å off the site, and one S atom has moved 0.9 Å towards the defect's site. At a charge of +1, with one unpaired electron and 79% of the atoms' spin on one Sn and three S, it has 5 S at 2.62 to 2.96 Å, where Sr had 7 S at 2.86 to 3.40 Å (of which 2 S are now 3.64 to 3.92 Å away), and lies 0.5 Å off the site. At a charge of 0, it has 6 S at 2.73 to 3.58 Å, where Sr had 7 S at 2.86 to 3.40 Å (of which 1 S is now 3.51 Å away).", "These energies put the crystal 20 meV per atom above its competing phases of other formulas, which is within the functional's error, so it is taken as level with them, which narrows the chemical potentials' range or fixes them.", "At a charge of +1 the defect can capture an electron from the conduction-band bottom, which frees 2.71 eV. The atoms then move, by 8.4 amu^½ Å in mass-weighted distance, and give 0.69 eV to phonons, so the emission peaks at 2.01 eV. Of that relaxation, 0.19 eV is the correction for the cell's size, mostly for the ions' polarisation beyond it. The motion and its forces are only those within the cell. By the forces that set off that motion, the phonons' mean energy is 26 meV, and so the Huang–Rhys factor is 26. That makes the band 0.32 eV wide at half its height in the cold, and 0.46 eV at 300 K. The two states' parabolas cross 1.5 eV up, which is the classical barrier to capture without light. Any error in HSE06's gap passes into these energies. Stiff modes rule the phonons' mean energy, so the Huang–Rhys factor is a lower bound. The electron is taken from its band's edge, though by this method it first traps itself in this crystal, by 0.57 eV, which would lower the zero-phonon line by as much. In our tests in GaN, this method's emission peaks were 0.15 to 0.9 eV too low.", "No run was made at a negative charge, since the search stops where PBEsol shows no level of the defect's own for more electrons, so such a state isn't ruled out.", "With the Fermi level less than 0.67 eV above the valence-band top its energy is below zero, so it would form until it had pushed the Fermi level back.", "The charge +1 is stable by only 0.02 eV, which is within this method's error, so it may not be stable at all. Only the nearest neighbours are listed, so longer bonds may be left out. HSE06 often makes so wide a gap too narrow, by a few tenths of an eV or, in the widest, by over 2 eV, so levels may lie further from one edge or both than is given, and one just inside the true gap may be missed. The edges' error also passes into the formation energies of charged states, and of those with a shallow or localised carrier."], "on_the_method": {"known_error": "This sort of defect wasn't checked systematically, but donors' levels deeper than 0.1 eV were 0.4 eV from measured ones on average, and anion vacancies' 0.6 eV; formation energies were 0.5 eV off for Schottky and Frenkel pairs, nearly all in halides, and a like calculation of neutral oxygen vacancies was 0.8 eV off."}}, "run_times": {"this_property": ["Our DFT code, r²SCAN single point, 2 runs (14 atoms): 14 s (32 k-points) and 26 s (108 k-points) on 4 vCPUs (AMD EPYC).", "Our DFT code, r²SCAN single point with band energies (14 atoms, 32 k-points, bands at 55 k-points): 16 s on 16 vCPUs (AMD EPYC).", "Our DFT code, r²SCAN single point with band energies (14 atoms, 32 k-points, bands at 15 k-points): 21 s on 4 vCPUs (AMD EPYC).", "Our DFT code, HSE06 single point with band energies (14 atoms, 18 k-points, bands at 2 k-points): 54 s on 16 vCPUs (AMD EPYC).", "Our DFT code, r²SCAN single point with band energies (14 atoms, 63 k-points, bands at 4 k-points): 15 s on 4 vCPUs (AMD EPYC).", "Our DFT code, r²SCAN DFPT Γ-point phonons, permittivity and Born charges with their ground state (14 atoms, 32 k-points, further k-points of its own for the field's response): 35 s on 16 vCPUs (AMD EPYC).", "pydefect, finite-size charge corrections, 10 runs: 2 s each on 4 vCPUs (AMD EPYC), summing to 20 s.", "Its runs, timed or not, include those on the perfect crystal, and any on an element, but not those behind its hull of competing phases."]}}